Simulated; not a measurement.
{"formula": "UZr3N4", "space_group": "P2/c", "property": "electric field gradients and quadrupole couplings", "method": {"name": "r²SCAN", "program": "dft", "known_error": "In our tests on 74 crystals, none a known magnet or with a U, 83 quadrupole couplings lay typically 10% from the measured ones, but small ones can be far off, and in four salts with nearly degenerate d orbitals Fe's Mössbauer splittings were mostly 1.6 to 3 times too large."}, "notes": ["The gradients are for atoms at rest. Vzz is the tensor's principal value of largest size. A coupling is the size of eQVzz/h, for the isotope's tabulated quadrupole moment Q (Stone, IAEA, INDC(NDS)-0833, 2021). A site's number counts its element's sites in the structure's order.", "Spin–orbit coupling is left out, which can move the gradients at and beside U. In our tests it moved some heavy elements' by next to nothing, and Bi's in Bi₂Se₃ by over half.", "The gradients are those of the magnetic state, whose order, uneven filling of the orbitals or slight distortion can give a site a gradient or an asymmetry that the structure's symmetry forbids. Where it makes a site's atoms differ, the largest is given. An NQR line leaves out the hyperfine field of that order, which would split it.", "The remaining notes are on the crystal's structure and ground state.", "A partly filled 5f shell has several states in r²SCAN, and a calculation can end in one that is up to 0.1 eV per atom above the lowest, with another gap and another ranking of the magnetic orders. In our tests, r²SCAN's volumes for metals with moments on uranium ran from 4% too small to 7% too large. In our tests against measurement, r²SCAN bound U₂N₃ too strongly, by 0.12 to 0.15 eV per atom, though it had UN's formation energy right.", "DFT can miss strong correlation in the 5f bands of uranium, so the real states at the Fermi level may be quite different.", "r²SCAN can give a metal moments that are too large, or that the real one lacks, and can choose the wrong order."], "caution": "Some of these results are doubtful; see the notes after them.", "structure": {"cell": {"a": 5.747, "b": 6.571, "c": 5.687, "beta": 109.29}, "sites": [["U", "2e", 0, 0.1255, 0.25], ["Zr", "2e", 0, 0.6261, 0.25], ["Zr", "2f", 0.5, 0.3784, 0.25], ["Zr", "2f", 0.5, 0.8727, 0.25], ["N", "4g", 0.2534, 0.3765, 0.5009], ["N", "4g", 0.2613, 0.1298, 0.0027]], "relaxed_in": "r²SCAN", "starting_structure": "a calculated one from the Alexandria database"}, "values": {"sites": {"U": {"Vzz_1e21_V_per_m2": null}, "Zr1": {"Vzz_1e21_V_per_m2": 1.1, "asymmetry": 0.08, "isotope": "91Zr", "quadrupole_coupling_size_MHz": 4.68, "highest_NQR_line_MHz": 1.4}, "Zr2": {"Vzz_1e21_V_per_m2": 2.56, "asymmetry": 0.13, "isotope": "91Zr", "quadrupole_coupling_size_MHz": 10.9, "highest_NQR_line_MHz": 3.26}, "Zr3": {"Vzz_1e21_V_per_m2": -3.11, "asymmetry": 0.01, "isotope": "91Zr", "quadrupole_coupling_size_MHz": 13.2, "highest_NQR_line_MHz": 3.97}, "N1": {"Vzz_1e21_V_per_m2": -1.33, "asymmetry": 0.23, "Vzz_axis": "along its bonds to U and Zr", "isotope": "14N", "quadrupole_coupling_size_MHz": 0.657, "highest_NQR_line_MHz": 0.531}, "N2": {"Vzz_1e21_V_per_m2": 1.42, "asymmetry": 0.06, "Vzz_axis": "towards a neighbouring Zr", "isotope": "14N", "quadrupole_coupling_size_MHz": 0.704, "highest_NQR_line_MHz": 0.538}}}, "ground_state": {"method": "r²SCAN", "program": "dft", "energy_above_hull_meV_per_atom": 38, "magnetic_order": "antiferromagnetic", "kind_of_order_is_decided_in_this_method": false}, "notes_on_the_results": {"notes": ["In 10²¹ V/m², Vzz comes out as −1.37 (asymmetry 0.61) at U. That isn't given as a value, since the f shell may be partly filled, and this calculation can't be relied on for which of its orbitals are filled.", "By Löwdin's projections, N1's p orbital along the axis of Vzz holds 1.41 electrons, and the two across it 1.39 each on average; N2's p orbital along the axis of Vzz holds 1.36 electrons, and the two across it 1.38 each on average. These counts move charge from anions to cations, so they compare only between sites with like neighbours, and to about 0.03 electron. In our tests an imbalance of under 0.2 electron followed the gradient poorly.", "At Zr1, Zr2 and Zr3, a coarser mesh of k-points may change the gradient by up to a quarter, or by 0.04 × 10²¹ V/m² where it is small.", "The remaining notes are on the crystal's structure and ground state.", "The ground state's moments on uranium are the spins alone, without the orbital moments that spin–orbit coupling brings. The real moments on uranium, and their order, may be quite different, and in many such metals they vanish.", "The magnetic order is undecided, since the lowest states are too close to rank with confidence."]}, "run_times": {"this_property": ["r²SCAN single point with electric field gradients, 2 runs (32 atoms, spin-polarised): 2.9 min (256 k-points) and 4.3 min (144 k-points) on 16 vCPUs (Intel Xeon).", "r²SCAN single point (32 atoms, 240 k-points, spin-polarised): 5.5 min on 16 vCPUs (Intel Xeon).", "Together these used 3.4 vCPU-hours."]}}